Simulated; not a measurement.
{"formula": "Sc4Rh3Ir", "space_group": "I4/mmm", "property": "Mössbauer parameters", "of": {"nucleus": "193Ir"}, "method": {"name": "r²SCAN", "program": "dft", "known_error": "These runs use's own PAW data, which differ from the ground state's."}, "notes": ["Spin–orbit coupling is left out, which can move the gradients at and beside Ir. In our tests it moved some heavy elements' by next to nothing, and Bi's in Bi₂Se₃ by over half."], "structure": {"cell": {"a": 4.541, "c": 12.839}, "sites": [["Sc", "8g", 0, 0.5, 0.1248], ["Rh", "2a", 0, 0, 0], ["Rh", "4e", 0, 0, 0.2497], ["Ir", "2b", 0, 0, 0.5]], "relaxed_in": "r²SCAN", "starting_structure": "a calculated one from the Alexandria database"}, "values": {"sites": {"Ir": {"isomer_shift_mm_per_s": 1.47, "quadrupole_splitting_mm_per_s": -0.12, "Vzz_1e21_V_per_m2": -0.75, "asymmetry": 0, "Vzz_axis": "along c"}}}, "ground_state": {"method": "r²SCAN", "program": "dft", "energy_above_hull_meV_per_atom": 1, "magnetic_order": "none"}, "notes_on_the_results": {"notes": ["The parameters are for atoms at rest. Velocities are for the γ ray of 73 keV. The splitting has the sign of eQVzz, for the ground level's tabulated quadrupole moment Q of +751 mb (Stone, IAEA, INDC(NDS)-0833, 2021).", "By Löwdin's projections in the DFT code, Ir's d orbitals hold 8.14 electrons, and dxy + dx²−y² − (dxz + dyz)/2 − dz² is 0.00, with z along the axis of Vzz. These counts move charge from anions to cations, so they compare only between sites with like neighbours, and to about 0.03 electron. A positive imbalance makes Vzz more positive, but uneven p orbitals, which aren't counted, often outweigh it.", "The isomer shift is against Ir metal, from the density at the nucleus by a straight line that is fitted to the measured shifts of 7 sites. So few sites make the known error itself unsure, and five of them are complex ions, which we calculated in salts of our own choice."]}, "run_times": {"this_property": ["r²SCAN single point with electric field gradients (8 atoms, 3,087 k-points): 1.8 min on 4 vCPUs (Intel Xeon).", "r²SCAN single point with electric field gradients on a coarser k-mesh as a check (8 atoms, 1,600 k-points): 37 s on 4 vCPUs (Intel Xeon).", "r²SCAN single point (8 atoms, 800 k-points): 20 s on 4 vCPUs (AMD EPYC).", "Together these used 11 vCPU-minutes."]}}